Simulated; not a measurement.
{"formula": "Nb3Au", "space_group": "Pm-3n", "property": "surface energy and work function", "of": {"face": "(2 1 1)", "termination": "Nb, with NbAu at 0.53 Å beneath it as cut"}, "method": {"name": "r²SCAN on a slab", "program": "dft", "known_error": "In our r²SCAN tests, work functions were 0.2 eV too low on average and up to 0.7 (37 faces of 16 crystals), and five elements' mean surface energies within 21% of measurement; compounds' are untested."}, "notes": ["The surface stress is rough: in our test on one face of a metal, it went from 0.8 to 1.9 N/m with the mesh and the thickness.", "The cut breaks 30.0 Nb–Nb (2.61 to 3.20 Å) and 24.0 Nb–Au (2.92 Å) bonds per nm², for the two new faces together.", "The slab is bare and stoichiometric. A learned potential (PET-OMat) chose its cut and starting positions, from which r²SCAN relaxed it. A reconstruction may have been missed, and no other thickness was tried.", "The values leave out spin–orbit coupling."], "caution": "The crystal's structure or ground state is in some doubt; see the notes after the results.", "values": {"surface_energy_J_per_m2": 2.25, "work_function_eV": 4.04, "tensile_surface_stress_averaged_over_directions_N_per_m": 1.6, "outer_atoms_move_out_from_slab_middle_A": {"Nb": -0.31}}, "structure": {"cell": {"a": 5.218}, "sites": [["Nb", "6c", 0.25, 0, 0.5], ["Au", "2a", 0, 0, 0]], "relaxed_in": "r²SCAN", "starting_structure": "a measured one from the Crystallography Open Database", "slab": {"atoms": 40, "thickness_A": 10.7, "surface_cell": {"a": 7.38, "b": 9.04, "gamma": 90.0}}}, "ground_state": {"method": "r²SCAN", "program": "dft", "energy_above_hull_meV_per_atom": 6, "magnetic_order": "ferromagnetic", "kind_of_order_is_decided_in_this_method": false}, "notes_on_the_results": {"notes": ["The slab loses the crystal's weak moments, of up to 0.14 μB, so its energy is counted from the crystal without them. A run of one of its faces passed through a lower state, so a slab with moments may be lower.", "The remaining notes are on the crystal's structure and ground state.", "The magnetic order is undecided, since the lowest states are too close to rank with confidence. DFT often gives a metal weak moments that the real one lacks, so this one's may not be real."]}, "run_times": {"this_property": ["The learned potential PET-OMat, first guess at the structure, which DFT may not use (8 atoms): 12 s on 4 vCPUs (Intel Xeon).", "The learned potential PET-OMat, screening and relaxations of candidate slabs, 3 runs (at most 96 atoms): from 28 s (1 face) to 70 s (8 faces) on 16 vCPUs, summing to 2.3 min.", "r²SCAN relaxation in a fixed cell, 7 runs (spin-polarised, cell with vacuum): from 5.8 min (16 atoms, 49 k-points, 5 steps) to 12 min (32 atoms, 25 k-points, 6 steps) on 16 vCPUs (AMD EPYC), summing to 69 min.", "r²SCAN single point, 10 runs: from 14 s (16 atoms, 832 k-points) to 4.8 min (24 atoms, 88 k-points, spin-polarised, cell with vacuum) on 16 vCPUs (AMD EPYC), summing to 25 min.", "r²SCAN single point, 5 runs (8 atoms): from 3.0 min (1,488 k-points) to 16 min (1,584 k-points, spin-polarised) on 4 vCPUs, summing to 47 min.", "Together these used 29 vCPU-hours.", "These runs were for 5 cuts of its faces together."]}}